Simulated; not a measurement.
{"film": "amorphous In–Ga–Zn oxide (In:Ga:Zn = 3:1:2)", "defect": "an oxygen vacancy", "method": "Plane-wave PAW DFT in VASP 6.6.1, with the potentials In_d, Ga_d_GW, Zn, O and H, at 450 eV, in a periodic amorphous cell of about 72 metal atoms, made self-consistent at the one k-point (¼, ¼, ¼). Each run begins with a rough one in PBEsol, which in a charged cell gives a BRMIX warning, as it starts from neutral atoms. Every run is a single point at a structure that r²SCAN relaxed in our DFT code, in a cell that a learned potential had quenched. A defect's structure is a minimum from a search about one site. It needn't be the lowest there, nor its charge the stable one. The cell has one defect for about 100 O, and a uniform background cancels any charge. Its O are matched to the perfect film's by the least movement, which also names any vacant site, and a distance from the defect is from the nearest of that site and its H. r²SCAN and LAK are meta-GGAs, and HSE06 is a screened hybrid. A hyperfine coupling, as ESR or ENDOR sees it, is between the cell's one unpaired electron and a nucleus, with the atoms at rest, scalar relativity and no spin–orbit coupling. It has an isotropic (Fermi contact) part and a dipolar one, and its principal values include both. The core's polarisation is included for O, and left out for the metals. The nuclear g-factors are 5.586 for ¹H, −0.758 for ¹⁷O, 1.231 for ¹¹⁵In, 1.344 for ⁶⁹Ga and 0.350 for ⁶⁷Zn, from PySCF's table. An atom's spin is that within its own sphere, so the atoms' spins add up to less than one, and H's small sphere holds only about 37% of a neutral H atom's. The spread is the share of the atoms over which the spin lies, by the participation ratio of their spins' sizes. The pattern's standard deviation is that in field of all the ESR lines together, resolved splittings included, from the couplings of all the cell's In, Ga and H, taken as those isotopes, over all directions, at a g of 2 and in a much greater field. It isn't one line's width, and where one nucleus gives most of it, ESR may see separate lines. In, Ga and Zn count as bonded to O within 2.65, 2.35 and 2.5 Å, and to H within 2.45, 2.2 and 2.25, and H to O within 1.3.", "film's_making": "The film is modelled by 7 cubic, periodic and stoichiometric cells of 168 atoms, with no surface and no hydrogen of their own. A learned potential cooled each from a melt, at 10 K/ps from 1,900 to 700 K, at no pressure. 1 more of this film's cells was dropped for beginning to crystallise. r²SCAN relaxed the cells to zero pressure, though a cube keeps a shear stress of about 1 GPa, and aged them: it put a vacancy (neutral, and +2) or a proton at each O, or a hydride beside each metal atom, relaxed, undid that and relaxed again, and kept any form that was over 0.04 eV lower with no O–O or metal–metal bond. A wider search can still find lower ones. A sputtered or ALD film isn't made so, and its structure may differ.", "known_errors": "Such a form is almost never the stable one, and many sites have none. Of about 2,100, 99% lay over the mean of the two neighbouring charges in HSE06, and a neutral H atom by 1.7 to 3.2 eV. In eight small radicals in r²SCAN, each element's largest principal values were on average within 3% of those of PySCF with all electrons. In another, whose spin lies in a p orbital of O, r²SCAN's isotropic part there was 50% too large, and HSE06's 4%. At a Zn with spin in its d shell, the core's term that is left out can exceed the isotropic coupling. In six defects' cells in r²SCAN, four k-points moved the largest isotropic coupling by at most 3%, though in three the gap closed, so a larger cell, which wasn't tried, might not hold the electron so. LAK's and HSE06's values are at r²SCAN's structure, and would differ at their own. No second code has repeated a film.", "lab_check": "Against the largest principal values at ten nuclei, of interstitial Zn in ZnSe, H in CaF₂, muonium in MgO and the radicals ZnH, GaO and InO, HSE06's median miss was 5%, with eight within 30%, which passes our bars of 15% and three quarters. r²SCAN's was 5%, and LAK's 6%. But the only Ga and In among them, in GaO and InO, were 46 and 68% too small in HSE06, 30 and 44% in r²SCAN, and 10 and 12% in LAK. We found no measured coupling of a vacancy, or in a film.", "series": "Hyperfine couplings: oxygen vacancies in amorphous In–Ga–Zn oxide (In:Ga:Zn = 3:1:2)", "cell": {"name": "cell 3, site 132", "atoms_with_no_defect": "In36 Ga12 Zn24 O96", "side_Å": 13.04, "film's_density_g/cm³": 6.19}, "charge": "+1", "metals_about_the_vacant_site_in_the_perfect_film": "InGaZn2", "atoms_within_4_Å_of_the_defect_or_described_below,_by_their_numbers_in_this_cell,_xyz_in_Å": "the vacant site: 0.00 0.00 0.00; Ga 37: 1.72 0.66 -0.56; Zn 52: -0.28 1.73 0.88; Zn 62: 0.20 -1.84 -1.53; O 159: 1.37 -0.49 -1.97; In 2: -1.87 -0.93 1.51; O 160: -2.70 0.15 0.00; O 115: -0.98 0.87 2.51; O 129: 2.75 0.62 0.90; O 81: -1.33 2.67 -0.53; O 111: 0.45 -3.17 -0.15; O 107: -0.41 -1.88 2.66; In 33: -2.61 1.32 -1.72; O 126: 2.24 2.20 -1.51; O 85: -1.00 1.51 -3.02; In 21: 0.27 2.87 -2.15; O 156: 0.77 3.24 1.40; O 73: -2.52 -2.59 0.34; Zn 56: 0.86 -3.08 1.77; Zn 68: 0.26 -0.35 3.72; O 136: -1.09 -2.91 -2.46; In 9: -0.17 4.72 2.52; In 5: 4.30 3.24 -1.68", "about_this_form": ["The perfect film here is a lower form of the cell, to which the search for this defect led."], "electrons": "one more than O²⁻, OH⁻, H⁻ and H₂ need", "spin's_spread": {"r²SCAN": 0.056, "LAK": 0.054, "HSE06": 0.048}, "atom_with_the_most_spin_in_its_sphere": {"r²SCAN": "Ga 37", "LAK": "Ga 37", "HSE06": "Ga 37"}, "nuclei,_which_are_any_H_and_the_atoms_with_the_most_spin_or_contact_density": [{"nucleus": "⁶⁹Ga of atom 37", "neighbours": "O at 1.78, 1.86 and 1.88 Å; nearest metal Zn at 2.68 Å", "from_the_defect_Å": 1.92, "in_the_perfect_film": "O at 1.79, 1.88, 1.90 and 1.90 Å; nearest metal Zn at 2.74 Å", "moved_from_there_Å": 0.19, "spin_in_s,_p_and_d": {"r²SCAN": "0.046 0.071 0.020", "LAK": "0.049 0.075 0.020", "HSE06": "0.051 0.079 0.022"}, "isotropic_coupling_MHz": {"r²SCAN": 873, "LAK": 908, "HSE06": 944}, "principal_values_MHz": {"r²SCAN": [815, 825, 978], "LAK": [845, 854, 1025], "HSE06": [883, 891, 1058]}}, {"nucleus": "⁶⁷Zn of atom 52", "neighbours": "O at 1.90, 1.97 and 1.99 Å; nearest metal Ga at 2.68 Å", "from_the_defect_Å": 1.96, "in_the_perfect_film": "O at 1.90, 2.00, 2.00 and 2.01 Å; nearest metal Ga at 2.88 Å", "moved_from_there_Å": 0.09, "spin_in_s,_p_and_d": {"r²SCAN": "0.039 0.051 0.014", "LAK": "0.041 0.054 0.012", "HSE06": "0.043 0.053 0.013"}, "isotropic_coupling_MHz": {"r²SCAN": 175, "LAK": 173, "HSE06": 184}, "principal_values_MHz": {"r²SCAN": [164, 166, 196], "LAK": [161, 163, 196], "HSE06": [172, 174, 205]}}, {"nucleus": "¹⁷O of atom 129", "neighbours_(and_how_many_O_each_metal_has)": "Ga at 1.78 Å (3 O), Zn at 2.00 Å (4 O), In at 2.11 Å (5 O)", "from_the_defect_Å": 2.96, "in_the_perfect_film": "Ga at 1.79 Å (4 O), Zn at 1.97 Å (4 O), In at 2.10 Å (5 O)", "moved_from_there_Å": 0.03, "spin_in_s,_p_and_d": {"r²SCAN": "0.006 0.079 0.000", "LAK": "0.006 0.081 0.000", "HSE06": "0.006 0.074 0.000"}, "isotropic_coupling_MHz": {"r²SCAN": -52.1, "LAK": -56.0, "HSE06": -52.3}, "principal_values_MHz": {"r²SCAN": [-35.8, -36.6, -83.7], "LAK": [-40.4, -41.3, -86.5], "HSE06": [-36.7, -37.5, -82.8]}}, {"nucleus": "¹⁷O of atom 159", "neighbours_(and_how_many_O_each_metal_has)": "Zn at 1.84 Å (3 O), Ga at 1.86 Å (3 O), Zn at 2.13 Å (4 O)", "from_the_defect_Å": 2.45, "in_the_perfect_film": "Ga at 1.88 Å (4 O), Zn at 1.96 Å (4 O), Zn at 1.99 Å (4 O), Zn at 2.34 Å (5 O)", "moved_from_there_Å": 0.26, "spin_in_s,_p_and_d": {"r²SCAN": "0.005 0.061 0.000", "LAK": "0.006 0.066 0.000", "HSE06": "0.006 0.060 0.000"}, "isotropic_coupling_MHz": {"r²SCAN": -48.4, "LAK": -49.7, "HSE06": -48.4}, "principal_values_MHz": {"r²SCAN": [-35.8, -36.5, -72.8], "LAK": [-37.3, -37.8, -74.0], "HSE06": [-35.8, -36.6, -72.9]}}, {"nucleus": "¹¹⁵In of atom 5", "neighbours": "O at 2.12, 2.16, 2.19, 2.19, 2.32 and 2.37 Å; nearest metal Zn at 2.97 Å", "from_the_defect_Å": 5.64, "in_the_perfect_film": "O at 2.13, 2.16, 2.17, 2.23, 2.34 and 2.38 Å; nearest metal Zn at 2.97 Å", "moved_from_there_Å": 0.09, "spin_in_s,_p_and_d": {"r²SCAN": "0.002 0.001 0.001", "LAK": "0.002 0.001 0.001", "HSE06": "0.002 0.001 0.001"}, "isotropic_coupling_MHz": {"r²SCAN": 55.6, "LAK": 43.2, "HSE06": 50.6}, "principal_values_MHz": {"r²SCAN": [53.2, 53.6, 59.8], "LAK": [40.7, 41.2, 47.6], "HSE06": [48.1, 48.4, 55.2]}}, {"nucleus": "¹¹⁵In of atom 9", "neighbours": "O at 2.03, 2.04, 2.08, 2.24 and 2.30 Å; nearest metal Zn at 3.01 Å", "from_the_defect_Å": 5.35, "in_the_perfect_film": "O at 2.03, 2.03, 2.08, 2.24 and 2.32 Å; nearest metal Zn at 3.00 Å", "moved_from_there_Å": 0.02, "spin_in_s,_p_and_d": {"r²SCAN": "0.002 0.001 0.000", "LAK": "0.002 0.001 0.000", "HSE06": "0.002 0.001 0.000"}, "isotropic_coupling_MHz": {"r²SCAN": 63.2, "LAK": 54.9, "HSE06": 52.7}, "principal_values_MHz": {"r²SCAN": [61.5, 61.7, 66.5], "LAK": [53.2, 53.3, 58.4], "HSE06": [51.0, 51.2, 56.0]}}], "ESR_pattern's_standard_deviation_mT": {"whole": {"r²SCAN": 36.4, "LAK": 37.4, "HSE06": 38.8}, "without_the_nucleus_that_adds_most": {"r²SCAN": 10.0, "LAK": 8.5, "HSE06": 8.5}}, "run_times": ["r²SCAN single point with spin, and hyperfine couplings, in VASP (167 atoms): 1,572 s on 16 vCPUs (Intel Xeon).", "LAK single point with spin, and hyperfine couplings, in VASP (167 atoms): 2,884 s on 16 vCPUs (AMD EPYC).", "HSE06 single point with spin, and hyperfine couplings, in VASP (167 atoms): 2,552 s on 32 vCPUs (Intel Xeon)."]}